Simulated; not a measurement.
{"formula": "EuMgPb2", "space_group": "P4/mmm", "property": "Bader charges", "method": {"name": "r²SCAN, with Bader's analysis of the density", "program": "our DFT code", "known_error": "In our tests on over 100 crystals, our DFT code's and VASP's mean charges of an element differed by 0.01 e in the median, and by about 0.3 e at most, in perchlorates, where our DFT code's match a calculation with all the electrons."}, "notes": ["A Bader charge is not an oxidation state: in a salt it's usually smaller, and in an alloy it also counts how the atoms share the space.", "Our own script averages the atoms' charges, and gives any maximum of the density on a bond between two like atoms of a non-metal or metalloid to those atoms.", "Electrons between the atoms, as in an electride, count as an atom's unless the density has a maximum there.", "The values leave out spin–orbit coupling.", "The remaining notes are on the crystal's structure and ground state.", "r²SCAN puts Eu's filled 4f levels too high, which narrows the gap of a compound of divalent Eu or closes it, and its volume can be 5% too small.", "r²SCAN can choose the wrong magnetic order in a metal."], "structure": {"cell": {"a": 4.943, "c": 4.58}, "sites": [["Eu", "1a", 0, 0, 0], ["Mg", "1c", 0.5, 0.5, 0], ["Pb", "2e", 0, 0.5, 0.5]], "relaxed_in": "r²SCAN", "starting_structure": "a calculated one from the Alexandria database"}, "values": {"mean_charges_e": {"Eu": 1.15, "Mg": 1.14, "Pb": -1.14}, "mean_basin_volumes_Å3": {"Eu": 21.6, "Mg": 12.2, "Pb": 39.1}}, "ground_state": {"method": "r²SCAN", "program": "our DFT code", "energy_above_hull_meV_per_atom": 33, "magnetic_order": "antiferromagnetic"}, "notes_on_the_results": {"notes": ["The remaining notes are on the crystal's structure and ground state.", "Spin–orbit coupling takes the ground state's density of states at the Fermi level from 0.49 to 0.61 per eV per atom."]}, "run_times": {"this_property": ["Our DFT code, r²SCAN single point with Bader charges (8 atoms, 384 k-points, spin-polarised): 57 s on 4 vCPUs (Intel Xeon)."]}}